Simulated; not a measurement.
{"formula": "Na3CeNp2Te6", "space_group": "C2/m", "property": "band gap", "method": {"name": "HSE06, without phonons or spin–orbit coupling", "program": "dft", "known_error": "We have no test on such magnets, and in our tests on four magnetic dioxides of actinides HSE06 missed the measured gap by 0.3 eV on average."}, "notes": ["The least direct gap is taken within one spin.", "Spin–orbit coupling, which is left out, splits the 5f bands of neptunium, and may change this gap markedly.", "HSE06 with spin–orbit coupling isn't set up here for magnets.", "Coordinates of k are in the reciprocal axes of the conventional cell.", "The remaining notes are on the crystal's structure and ground state.", "r²SCAN leaves the 4f electron of trivalent Ce at the Fermi level, which can make an insulator a metal. A partly filled 4f shell has several states in r²SCAN, and a calculation can end in one that is up to 0.1 eV per atom above the lowest.", "A partly filled 5f shell has several states in r²SCAN, and a calculation can end in one that is up to 0.1 eV per atom above the lowest, with another gap and another ranking of the magnetic orders.", "The ground state's moments on neptunium are the spins alone, without the orbital moments that spin–orbit coupling brings. The real moments on neptunium, and their order, may be quite different, or they may vanish.", "Spin–orbit coupling, which is left out, splits the 5f bands of neptunium, and may change the band gap markedly.", "r²SCAN+rVV10 can choose the wrong magnetic order, or give one to a crystal that really has none."], "caution": "Some of these results are doubtful; see the notes after them.", "values": {"band_gap_eV": 1.28, "gap_type": "indirect", "valence_top_at": "Γ", "conduction_bottom_at": "zone-boundary point k = (0, 1, 0)", "least_direct_gap_eV": 1.8, "least_direct_gap_at": "zone-boundary point k = (0.5, 0.5, −0.5)", "band_gap_with_spin_orbit_eV": null}, "structure": {"cell": {"a": 7.863, "b": 13.593, "c": 7.848, "beta": 109.35}, "sites": [["Na", "2a", 0, 0, 0], ["Na", "4g", 0, 0.3342, 0], ["Ce", "2d", 0, 0.5, 0.5], ["Np", "4h", 0, 0.167, 0.5], ["Te", "4i", 0.2454, 0, 0.7421], ["Te", "8j", 0.2491, 0.3317, 0.7424]], "relaxed_in": "r²SCAN+rVV10", "starting_structure": "a calculated one from the Alexandria database"}, "ground_state": {"method": "r²SCAN+rVV10", "program": "dft", "energy_above_hull_meV_per_atom": 2, "band_gap_eV": 0.78, "magnetic_order": "ferromagnetic", "kind_of_order_is_decided_in_this_method": false}, "notes_on_the_results": {"notes": ["Both edges belong to the majority spin.", "HSE06's state is the lower of two that were found with the d or f orbitals filled differently, by 16 meV per atom.", "The remaining notes are on the crystal's structure and ground state.", "The magnetic order is undecided, since the runs disagree on how the lowest states rank.", "The magnetic order is in doubt, since the runs that ranked the orders may have filled the orbitals differently."]}, "run_times": {"this_property": ["HSE06 single point with band energies, 2 runs (12 atoms, 3×3×3 k-mesh, bands at 6 k-points, spin-polarised): 13 to 21 min each on 16 vCPUs (Intel Xeon).", "PBEsol+U single point, 2 runs (12 atoms, 8 k-points, spin-polarised): 36 s to 8.1 min each on 4 vCPUs (Intel Xeon).", "PBEsol+U search for the lowest filling of the orbitals (12 atoms, 8 k-points, spin-polarised, light settings): 3.6 min on 4 vCPUs (Intel Xeon).", "Together these used 9.9 vCPU-hours."]}}